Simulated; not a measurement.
{"series": "dissociative adsorption, as the crystal changes (reaction: PH₂C(CH₃)₃(g) → PHC(CH₃)₃* + H*; face: (110); cover of the other sites: H; site: two bonded surface atoms)", "what_changes": "the crystal", "about": "These values are gathered from the members' own records, and the series may have further members that aren't given here. A pair of members is compared in the methods that have both. The methods disagree on it if two put it in opposite orders, each by more than any stated margin, and it's otherwise too close to tell if one is within that margin. Signs are counted likewise. A percentage is null where the mean size is within the margin. Agreement between methods doesn't show that they're right.", "quantities": [{"quantity": "the barrier from the lowest earlier minimum on the surface to the saddle, in eV", "methods_and_checks": ["Plane-wave PAW DFT on slabs in the DFT code, with no zero-point terms. A learned potential proposed the structures, r²SCAN+rVV10 converged them, and any other method is a single point on those. This sort of step missed our check against measurements. Against 3 measured activation energies of hydrides' and HCl's sticking on Si(001) and Ge(001), with zero-point terms added and the lowest of our mechanisms for each, r²SCAN+rVV10 was off by 0.33 eV on average (98% of their mean size), and too low in each. On the same structures the error was 0.26 eV (77%) in HSE06-D3(BJ), 0.21 eV (62%) in rev-vdW-DF2, 0.19 eV (57%) in RPBE. An apparent activation energy of sticking is only a rough measure of the saddle's energy from the gas. RPBE has no dispersion term, so can put a state that dispersion binds, as it does a large adsorbed molecule, far too high. The methods' agreement is therefore also counted without it. A value “on a cluster” is a hybrid's on the slab, corrected to the named method on a cluster that is cut from it, and so isn't independent of that hybrid's."], "members": [{"member": "Ge, at two bonded surface atoms (bare Ge and bare Ge)", "r²SCAN+rVV10": 0.98, "HSE06-D3(BJ)": 1.12, "rev-vdW-DF2": 1.02, "RPBE": 0.94, "ωB97M-V on a cluster": 1.37}, {"member": "Si, at two bonded surface atoms (bare Si and bare Si)", "r²SCAN+rVV10": 0.72, "CCSD(T) on a cluster": 0.95, "HSE06-D3(BJ)": 0.86, "rev-vdW-DF2": 0.7, "RPBE": 0.61, "ωB97M-V on a cluster": 1.09}], "agreement": {"margin": 0.03, "all methods but RPBE and ωB97M-V on a cluster and CCSD(T) on a cluster": {"on_each_member's_sign": {"agree": 2, "disagree": 0}, "on_each_pair's_order": {"agree": 1, "disagree": 0}}, "all methods": {"on_each_member's_sign": {"agree": 2, "disagree": 0}, "on_each_pair's_order": {"agree": 1, "disagree": 0}}, "HSE06-D3(BJ) against r²SCAN+rVV10": {"on_each_member's_sign": {"agree": 2, "disagree": 0}, "on_each_pair's_order": {"agree": 1, "disagree": 0}, "mean_difference": 0.14, "mean_absolute_difference_as_percent_of_the_mean_size": 16.5, "mean_absolute_difference_in_changes_between_members_as_percent_of_their_mean_size": 0.0}, "rev-vdW-DF2 against r²SCAN+rVV10": {"on_each_member's_sign": {"agree": 2, "disagree": 0}, "on_each_pair's_order": {"agree": 1, "disagree": 0}, "mean_difference": 0.01, "mean_absolute_difference_as_percent_of_the_mean_size": 3.5, "mean_absolute_difference_in_changes_between_members_as_percent_of_their_mean_size": 23.1}, "RPBE against r²SCAN+rVV10": {"on_each_member's_sign": {"agree": 2, "disagree": 0}, "on_each_pair's_order": {"agree": 1, "disagree": 0}, "mean_difference": -0.075, "mean_absolute_difference_as_percent_of_the_mean_size": 8.8, "mean_absolute_difference_in_changes_between_members_as_percent_of_their_mean_size": 26.9}, "ωB97M-V on a cluster against r²SCAN+rVV10": {"on_each_member's_sign": {"agree": 2, "disagree": 0}, "on_each_pair's_order": {"agree": 1, "disagree": 0}, "mean_difference": 0.38, "mean_absolute_difference_as_percent_of_the_mean_size": 44.7, "mean_absolute_difference_in_changes_between_members_as_percent_of_their_mean_size": 7.7}}}, {"quantity": "the largest rise on the whole way from the reactants to the products, any desorption included, in eV", "methods_and_checks": ["Plane-wave PAW DFT on slabs in the DFT code, with no zero-point terms. A learned potential proposed the structures, r²SCAN+rVV10 converged them, and any other method is a single point on those. This sort of step missed our check against measurements. Against 3 measured activation energies of hydrides' and HCl's sticking on Si(001) and Ge(001), with zero-point terms added and the lowest of our mechanisms for each, r²SCAN+rVV10 was off by 0.33 eV on average (98% of their mean size), and too low in each. On the same structures the error was 0.26 eV (77%) in HSE06-D3(BJ), 0.21 eV (62%) in rev-vdW-DF2, 0.19 eV (57%) in RPBE. An apparent activation energy of sticking is only a rough measure of the saddle's energy from the gas. RPBE has no dispersion term, so can put a state that dispersion binds, as it does a large adsorbed molecule, far too high. The methods' agreement is therefore also counted without it. A value “on a cluster” is a hybrid's on the slab, corrected to the named method on a cluster that is cut from it, and so isn't independent of that hybrid's."], "members": [{"member": "Ge, at two bonded surface atoms (bare Ge and bare Ge)", "r²SCAN+rVV10": 0.98, "HSE06-D3(BJ)": 1.12, "rev-vdW-DF2": 1.02, "RPBE": 0.94, "ωB97M-V on a cluster": 1.37}, {"member": "Si, at two bonded surface atoms (bare Si and bare Si)", "r²SCAN+rVV10": 0.72, "CCSD(T) on a cluster": 0.95, "HSE06-D3(BJ)": 0.86, "rev-vdW-DF2": 0.7, "RPBE": 0.61, "ωB97M-V on a cluster": 1.09}], "agreement": {"margin": 0.03, "all methods but RPBE and ωB97M-V on a cluster and CCSD(T) on a cluster": {"on_each_member's_sign": {"agree": 2, "disagree": 0}, "on_each_pair's_order": {"agree": 1, "disagree": 0}}, "all methods": {"on_each_member's_sign": {"agree": 2, "disagree": 0}, "on_each_pair's_order": {"agree": 1, "disagree": 0}}, "HSE06-D3(BJ) against r²SCAN+rVV10": {"on_each_member's_sign": {"agree": 2, "disagree": 0}, "on_each_pair's_order": {"agree": 1, "disagree": 0}, "mean_difference": 0.14, "mean_absolute_difference_as_percent_of_the_mean_size": 16.5, "mean_absolute_difference_in_changes_between_members_as_percent_of_their_mean_size": 0.0}, "rev-vdW-DF2 against r²SCAN+rVV10": {"on_each_member's_sign": {"agree": 2, "disagree": 0}, "on_each_pair's_order": {"agree": 1, "disagree": 0}, "mean_difference": 0.01, "mean_absolute_difference_as_percent_of_the_mean_size": 3.5, "mean_absolute_difference_in_changes_between_members_as_percent_of_their_mean_size": 23.1}, "RPBE against r²SCAN+rVV10": {"on_each_member's_sign": {"agree": 2, "disagree": 0}, "on_each_pair's_order": {"agree": 1, "disagree": 0}, "mean_difference": -0.075, "mean_absolute_difference_as_percent_of_the_mean_size": 8.8, "mean_absolute_difference_in_changes_between_members_as_percent_of_their_mean_size": 26.9}, "ωB97M-V on a cluster against r²SCAN+rVV10": {"on_each_member's_sign": {"agree": 2, "disagree": 0}, "on_each_pair's_order": {"agree": 1, "disagree": 0}, "mean_difference": 0.38, "mean_absolute_difference_as_percent_of_the_mean_size": 44.7, "mean_absolute_difference_in_changes_between_members_as_percent_of_their_mean_size": 7.7}}}, {"quantity": "the saddle's energy from the gas, in eV", "methods_and_checks": ["Plane-wave PAW DFT on slabs in the DFT code, with no zero-point terms. A learned potential proposed the structures, r²SCAN+rVV10 converged them, and any other method is a single point on those. This sort of step missed our check against measurements. Against 3 measured activation energies of hydrides' and HCl's sticking on Si(001) and Ge(001), with zero-point terms added and the lowest of our mechanisms for each, r²SCAN+rVV10 was off by 0.33 eV on average (98% of their mean size), and too low in each. On the same structures the error was 0.26 eV (77%) in HSE06-D3(BJ), 0.21 eV (62%) in rev-vdW-DF2, 0.19 eV (57%) in RPBE. An apparent activation energy of sticking is only a rough measure of the saddle's energy from the gas. RPBE has no dispersion term, so can put a state that dispersion binds, as it does a large adsorbed molecule, far too high. The methods' agreement is therefore also counted without it. A value “on a cluster” is a hybrid's on the slab, corrected to the named method on a cluster that is cut from it, and so isn't independent of that hybrid's."], "members": [{"member": "Ge, at two bonded surface atoms (bare Ge and bare Ge)", "r²SCAN+rVV10": -0.4, "HSE06-D3(BJ)": -0.45, "rev-vdW-DF2": -0.1, "RPBE": 0.69, "ωB97M-V on a cluster": -0.06}, {"member": "Si, at two bonded surface atoms (bare Si and bare Si)", "r²SCAN+rVV10": -0.85, "CCSD(T) on a cluster": -0.6, "HSE06-D3(BJ)": -0.9, "rev-vdW-DF2": -0.7, "RPBE": 0.09, "ωB97M-V on a cluster": -0.5}], "agreement": {"margin": 0.03, "all methods but RPBE and ωB97M-V on a cluster and CCSD(T) on a cluster": {"on_each_member's_sign": {"agree": 2, "disagree": 0}, "on_each_pair's_order": {"agree": 1, "disagree": 0}}, "all methods": {"on_each_member's_sign": {"agree": 0, "disagree": 2}, "on_each_pair's_order": {"agree": 1, "disagree": 0}}, "HSE06-D3(BJ) against r²SCAN+rVV10": {"on_each_member's_sign": {"agree": 2, "disagree": 0}, "on_each_pair's_order": {"agree": 1, "disagree": 0}, "mean_difference": -0.05, "mean_absolute_difference_as_percent_of_the_mean_size": 8.0, "mean_absolute_difference_in_changes_between_members_as_percent_of_their_mean_size": 0.0}, "rev-vdW-DF2 against r²SCAN+rVV10": {"on_each_member's_sign": {"agree": 2, "disagree": 0}, "on_each_pair's_order": {"agree": 1, "disagree": 0}, "mean_difference": 0.225, "mean_absolute_difference_as_percent_of_the_mean_size": 36.0, "mean_absolute_difference_in_changes_between_members_as_percent_of_their_mean_size": 33.3}, "RPBE against r²SCAN+rVV10": {"on_each_member's_sign": {"agree": 0, "disagree": 2}, "on_each_pair's_order": {"agree": 1, "disagree": 0}, "mean_difference": 1.01, "mean_absolute_difference_as_percent_of_the_mean_size": 162.4, "mean_absolute_difference_in_changes_between_members_as_percent_of_their_mean_size": 33.3}, "ωB97M-V on a cluster against r²SCAN+rVV10": {"on_each_member's_sign": {"agree": 2, "disagree": 0}, "on_each_pair's_order": {"agree": 1, "disagree": 0}, "mean_difference": 0.345, "mean_absolute_difference_as_percent_of_the_mean_size": 55.2, "mean_absolute_difference_in_changes_between_members_as_percent_of_their_mean_size": 2.2}}}, {"quantity": "the adsorption energy, in eV", "methods_and_checks": ["Plane-wave PAW DFT on slabs in the DFT code, with no zero-point terms. A learned potential proposed the structures, r²SCAN+rVV10 converged them, and any other method is a single point on those. This sort of step missed our check against measurements. Against 3 measured activation energies of hydrides' and HCl's sticking on Si(001) and Ge(001), with zero-point terms added and the lowest of our mechanisms for each, r²SCAN+rVV10 was off by 0.33 eV on average (98% of their mean size), and too low in each. On the same structures the error was 0.26 eV (77%) in HSE06-D3(BJ), 0.21 eV (62%) in rev-vdW-DF2, 0.19 eV (57%) in RPBE. An apparent activation energy of sticking is only a rough measure of the saddle's energy from the gas. RPBE has no dispersion term, so can put a state that dispersion binds, as it does a large adsorbed molecule, far too high. The methods' agreement is therefore also counted without it. A value “on a cluster” is a hybrid's on the slab, corrected to the named method on a cluster that is cut from it, and so isn't independent of that hybrid's."], "members": [{"member": "Ge, at two bonded surface atoms (bare Ge and bare Ge)", "r²SCAN+rVV10": -1.37, "HSE06-D3(BJ)": -1.57, "rev-vdW-DF2": -1.12, "RPBE": -0.25, "ωB97M-V on a cluster": -1.44}, {"member": "Si, at two bonded surface atoms (bare Si and bare Si)", "r²SCAN+rVV10": -1.57, "CCSD(T) on a cluster": -1.55, "HSE06-D3(BJ)": -1.77, "rev-vdW-DF2": -1.4, "RPBE": -0.52, "ωB97M-V on a cluster": -1.59}], "agreement": {"margin": 0.03, "all methods but RPBE and ωB97M-V on a cluster and CCSD(T) on a cluster": {"on_each_member's_sign": {"agree": 2, "disagree": 0}, "on_each_pair's_order": {"agree": 1, "disagree": 0}}, "all methods": {"on_each_member's_sign": {"agree": 2, "disagree": 0}, "on_each_pair's_order": {"agree": 1, "disagree": 0}}, "HSE06-D3(BJ) against r²SCAN+rVV10": {"on_each_member's_sign": {"agree": 2, "disagree": 0}, "on_each_pair's_order": {"agree": 1, "disagree": 0}, "mean_difference": -0.2, "mean_absolute_difference_as_percent_of_the_mean_size": 13.6, "mean_absolute_difference_in_changes_between_members_as_percent_of_their_mean_size": 0.0}, "rev-vdW-DF2 against r²SCAN+rVV10": {"on_each_member's_sign": {"agree": 2, "disagree": 0}, "on_each_pair's_order": {"agree": 1, "disagree": 0}, "mean_difference": 0.21, "mean_absolute_difference_as_percent_of_the_mean_size": 14.3, "mean_absolute_difference_in_changes_between_members_as_percent_of_their_mean_size": 40.0}, "RPBE against r²SCAN+rVV10": {"on_each_member's_sign": {"agree": 2, "disagree": 0}, "on_each_pair's_order": {"agree": 1, "disagree": 0}, "mean_difference": 1.08, "mean_absolute_difference_as_percent_of_the_mean_size": 73.8, "mean_absolute_difference_in_changes_between_members_as_percent_of_their_mean_size": 35.0}, "ωB97M-V on a cluster against r²SCAN+rVV10": {"on_each_member's_sign": {"agree": 2, "disagree": 0}, "on_each_pair's_order": {"agree": 1, "disagree": 0}, "mean_difference": -0.045, "mean_absolute_difference_as_percent_of_the_mean_size": 3.1, "mean_absolute_difference_in_changes_between_members_as_percent_of_their_mean_size": 25.0}}}, {"quantity": "the reaction energy, in eV", "methods_and_checks": ["Plane-wave PAW DFT on slabs in the DFT code, with no zero-point terms. A learned potential proposed the structures, r²SCAN+rVV10 converged them, and any other method is a single point on those. This sort of step missed our check against measurements. Against 3 measured activation energies of hydrides' and HCl's sticking on Si(001) and Ge(001), with zero-point terms added and the lowest of our mechanisms for each, r²SCAN+rVV10 was off by 0.33 eV on average (98% of their mean size), and too low in each. On the same structures the error was 0.26 eV (77%) in HSE06-D3(BJ), 0.21 eV (62%) in rev-vdW-DF2, 0.19 eV (57%) in RPBE. An apparent activation energy of sticking is only a rough measure of the saddle's energy from the gas. RPBE has no dispersion term, so can put a state that dispersion binds, as it does a large adsorbed molecule, far too high. The methods' agreement is therefore also counted without it. A value “on a cluster” is a hybrid's on the slab, corrected to the named method on a cluster that is cut from it, and so isn't independent of that hybrid's."], "members": [{"member": "Ge, at two bonded surface atoms (bare Ge and bare Ge)", "r²SCAN+rVV10": -1.79, "HSE06-D3(BJ)": -1.95, "rev-vdW-DF2": -1.38, "RPBE": -0.57}, {"member": "Si, at two bonded surface atoms (bare Si and bare Si)", "r²SCAN+rVV10": -2.55, "HSE06-D3(BJ)": -2.66, "rev-vdW-DF2": -2.33, "RPBE": -1.48}], "agreement": {"margin": 0.03, "all methods but RPBE": {"on_each_member's_sign": {"agree": 2, "disagree": 0}, "on_each_pair's_order": {"agree": 1, "disagree": 0}}, "all methods": {"on_each_member's_sign": {"agree": 2, "disagree": 0}, "on_each_pair's_order": {"agree": 1, "disagree": 0}}, "HSE06-D3(BJ) against r²SCAN+rVV10": {"on_each_member's_sign": {"agree": 2, "disagree": 0}, "on_each_pair's_order": {"agree": 1, "disagree": 0}, "mean_difference": -0.135, "mean_absolute_difference_as_percent_of_the_mean_size": 6.2, "mean_absolute_difference_in_changes_between_members_as_percent_of_their_mean_size": 6.6}, "rev-vdW-DF2 against r²SCAN+rVV10": {"on_each_member's_sign": {"agree": 2, "disagree": 0}, "on_each_pair's_order": {"agree": 1, "disagree": 0}, "mean_difference": 0.315, "mean_absolute_difference_as_percent_of_the_mean_size": 14.5, "mean_absolute_difference_in_changes_between_members_as_percent_of_their_mean_size": 25.0}, "RPBE against r²SCAN+rVV10": {"on_each_member's_sign": {"agree": 2, "disagree": 0}, "on_each_pair's_order": {"agree": 1, "disagree": 0}, "mean_difference": 1.15, "mean_absolute_difference_as_percent_of_the_mean_size": 52.8, "mean_absolute_difference_in_changes_between_members_as_percent_of_their_mean_size": 19.7}}}]}